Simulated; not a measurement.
{"property": "adsorption energy beyond DFT", "adsorbate": "AlCl3", "adsorbate_name": "aluminium trichloride", "adsorbate_formula": "AlCl3", "surface": "bare monoclinic ZrO₂(-111)", "series": ["Adsorption of the methylaluminium chlorides on bare monoclinic ZrO₂(-111), changing the number of Cl", "Adsorption of compounds of Al on bare monoclinic ZrO₂(-111), changing the ligands", "Adsorption of the compounds MCl3 on bare monoclinic ZrO₂(-111), changing the central atom M", "Adsorption of AlCl3 on bare oxides, changing the oxide", "Adsorption of AlCl3 on monoclinic ZrO₂(-111), changing how the surface is ended"], "definition": "The energy of the slab with one adsorbate, less those of the relaxed clean slab and the free adsorbate, so that a negative one means binding. It has no zero-point, thermal or spin–orbit term.", "slab": "The slab was cut from the bulk crystal, with 3 trilayers, of which the lowest is held. Its back is bare and relaxed. Its cell has 72 O and 36 Zr, and one adsorbate on one side, which is 0.75 per nm².", "structures": "A value beyond DFT is from single points on r²SCAN+rVV10's lattice and structures, and not at its own minimum. The structure with the adsorbate is the lowest found in which it stays whole, from poses that learned potentials proposed. Its Al is bonded to 1 O of the surface; 2 of its Cl are each bonded to 1 Zr of the surface.", "methods": {"RPA": "Exact exchange and the RPA's correlation on PBEsol's orbitals, with PAW, cutoffs of 570 eV for the orbitals and 200 eV for the response, and the DFT code's own corrections for that cutoff and for the mesh. It takes the whole slab, without spin, in a cell 22 Å high, with the Γ point, and the free adsorbate in a box. rSE adds renormalised single excitations.", "the functionals": "Plane-wave PAW DFT, with a dipole correction and Gaussian smearing of 0.01 eV, extrapolated to none. r²SCAN+rVV10 relaxed the slabs at a cutoff of 570 eV with the Γ point. rev-vdW-DF2, RPBE-D3, HSE06-D3 and ωB97M-V are self-consistent single points on those structures, at 510 eV (570 for ωB97M-V). D3 is the dftd3 library's, with zero damping for RPBE and Becke–Johnson damping for HSE06. The free adsorbate is in a box, at Γ. The DFT code's cutoffs are the middle of a smooth edge, and its single points have its search for lower electronic states. The slab's runs have no spin, and that with the adsorbate was tested for a magnetic state."}, "known_errors": {"beyond DFT": "This sort of face and adsorbate is unchecked against measurements. Against 13 measured energies of small molecules on bare TiO₂, RPA+rSE erred by 0.23 eV (29%) on average, nearly all by binding too strongly, which missed our marks; RPA erred by 0.06 eV (8%) on average, which met our marks; r²SCAN+rVV10 erred by 0.14 eV (18%) in the same cases. rSE can overshoot in bonds to a metal with an empty d shell. In 76 adsorptions on covalent faces, mostly weak ones (with a median of 0.4 eV), correcting a cluster to CCSD(T) moved RPA+rSE by 0.03 eV (6%) on average, and the RPA alone lay 0.09 eV (17%) from the result. In tests of convergence alone, a finer mesh or a higher response cutoff moved the RPA by 0.01 eV (1%) on average.", "the functionals": "Against 25 measured energies of small molecules on bare MgO, TiO₂ and ZnO, r²SCAN+rVV10 passed our check. It missed them by 0.12 eV on average (20% of their mean), always binding too strongly, and changes between like cases by 0.08 eV (23%). The other methods' errors in the energies were 9% in rev-vdW-DF2, 17% in RPBE-D3, 24% in HSE06-D3 and 19% in ωB97M-V. None of those adsorbates had Al or Cl, so this case counts as unchecked. In 76 adsorptions of molecules on silicon and, less often, its oxide and nitride, mostly weak ones, the mean differences from our values corrected to CCSD(T) were 8% (0.05 eV) for r²SCAN+rVV10, 10% for rev-vdW-DF2, 12% for ωB97M-V, 15% for RPBE-D3 and 17% for HSE06-D3. In 70 random cases, two searches that were at least as thorough as this one differed by over 0.05 eV in five (by up to 1.2 eV, or about 50%), and in a sixth only one of them found a minimum with the molecule whole. So a lower structure is missed in a few per cent or more. In 25 cases, 1.3 to 2 times the area moved the energy by 0.02 eV on average (1%), and 0.19 at most. In 27 cases on nine crystalline faces, a slab half as thick again moved it by 0.01 eV on average (1%) and 0.08 at most, but on rutile TiO₂(110) the thickness moved it by up to 0.3 eV (12%)."}, "notes": ["The energies count from a single molecule, but its vapour can be largely dimers or larger clusters, from which it would bind less strongly.", "In r²SCAN+rVV10 the search also met a lower product of a reaction, so the whole adsorbate is at best metastable."], "adsorption_energy_eV": {"RPA+rSE": -3.39, "RPA": -3.28, "r²SCAN+rVV10": -3.5, "rev-vdW-DF2": -3.09, "RPBE-D3": -2.88, "HSE06-D3": -3.73, "ωB97M-V": -3.61}, "agreement": "All the methods agree on the sign.", "parts_of_RPA+rSE_eV": {"without_correlation": -2.66, "RPA_correlation": -0.62, "single_excitations": -0.11}, "structure": {"about": "In Å, from the slab's nearest atom, with z along the outward normal.", "cell_ang": [[11.97, 0.0, 0.0], [-4.981, 11.115, 0.0], [0.0, 0.0, 30.0]], "adsorbate": ["Al -0.50 -0.52 1.58", "Cl -2.10 0.97 1.80", "Cl 0.97 -0.45 3.07", "Cl -1.37 -2.55 1.54"], "nearest_atoms_of_the_slab": ["O 0.00 0.00 0.00", "Zr -1.64 1.10 -0.94", "Zr -2.17 -2.91 -1.13", "O -2.75 -0.84 -0.69", "O -0.13 -2.34 -1.36", "O -2.71 2.98 -0.56", "O -0.91 -4.69 -0.99", "O -3.37 -4.50 -0.50", "Zr 1.13 -0.73 -1.60", "O -0.25 2.68 -0.93"]}, "run_times": ["the RPA on PBEsol's orbitals, in the DFT code (112 atoms): 69 s on one H200.", "the RPA on PBEsol's orbitals, in the DFT code (108 atoms): 62 s on one H100.", "the RPA on PBEsol's orbitals, for the free adsorbate, in the DFT code (4 atoms): 21 s on one H100."]}